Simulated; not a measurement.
{"formula": "C6H6NNaO3S", "space_group": "P2_1/c", "property": "band gap under pressure", "method": {"name": "r²SCAN+rVV10, from cells of slightly less and more volume with the shape and atoms relaxed, at 0 K", "program": "dft", "known_error": "In our tests of r²SCAN on nine mostly stiff crystals without moments, the gap's dE/d ln V was on average 1.0 eV from the measured one and its dE/dP 7 meV per GPa, though a soft crystal's error per GPa can be many times that."}, "notes": ["Its molecules, chains or layers are only weakly bound to one another, so the modulus, and any slope per GPa, is rough.", "The remaining notes are on the crystal's structure and ground state.", "The gap in r²SCAN+rVV10 is typically 20 to 30% too narrow, by our tests."], "values": {"gap_slope_with_pressure_meV_per_GPa": -340, "gap_slope_with_log_volume_eV": 4.36, "least_direct_gap_slope_with_log_volume_eV": 3.17, "hydrostatic_bulk_modulus_GPa": 12.8}, "structure": {"cell": {"a": 13.812, "b": 4.894, "c": 11.263, "beta": 98.41}, "sites": [["Na", "4e", 0.054, 0.0163, 0.134], ["C", "4e", 0.2431, 0.4999, 0.8924], ["C", "4e", 0.2557, 0.1759, 0.2969], ["C", "4e", 0.3188, 0.6688, 0.9445], ["C", "4e", 0.3456, 0.1692, 0.2533], ["C", "4e", 0.4081, 0.6682, 0.9017], ["C", "4e", 0.4204, 0.5002, 0.8051], ["O", "4e", 0.0653, 0.6667, 0.8329], ["O", "4e", 0.0888, 0.242, 0.4555], ["O", "4e", 0.1391, 0.7015, 0.043], ["N", "4e", 0.1799, 0.1629, 0.7434], ["H", "4e", 0.1373, 0.0795, 0.7999], ["H", "4e", 0.1965, 0.0245, 0.6826], ["H", "4e", 0.3061, 0.6973, 0.5174], ["H", "4e", 0.3556, 0.1982, 0.6787], ["H", "4e", 0.4673, 0.7027, 0.443], ["H", "4e", 0.4896, 0.4985, 0.7703], ["S", "4e", 0.1257, 0.5327, 0.9353]], "relaxed_in": "r²SCAN+rVV10", "starting_structure": "a measured one from the Crystallography Open Database"}, "ground_state": {"method": "r²SCAN+rVV10", "program": "dft", "energy_above_hull_meV_per_atom": 165, "band_gap_eV": 3.36, "magnetic_order": "none"}, "notes_on_the_results": {"notes": ["With 2% less and more volume (steps of 0.02 in ln V), and the shape and atoms relaxed, the pressure changes by +0.26 and −0.25 GPa, which is a bulk modulus of 12.8 GPa. Each 1% of volume changes a by 0.55%, b by 0.14% and c by 0.17%, and the angles too.", "The r²SCAN+rVV10 gap changes by −89 meV when squeezed and by +86 meV when stretched, so dE/d ln V is 4.36 eV and dE/dP is −340.3 meV per GPa.", "The least direct gap changes by −63 meV when squeezed and by +63 meV when stretched, so its dE/d ln V is 3.17 eV and its dE/dP is −247.4 meV per GPa.", "The remaining notes are on the crystal's structure and ground state.", "Its volume ends 5% smaller than in the measured structure from which it began. The calculation leaves out thermal and zero-point expansion."]}, "run_times": {"this_property": ["r²SCAN+rVV10 relaxation in a fixed cell, 9 runs (72 atoms, 60 k-points): from 20 s (1 step) to 3.5 min (7 steps) on 16 vCPUs, summing to 12 min.", "r²SCAN+rVV10 single point with band energies, 3 runs (72 atoms, bands at 50 k-points): from 26 s to 31 s (both of those: 12 k-points) on 16 vCPUs (AMD EPYC), summing to 88 s.", "Together these used 3.5 vCPU-hours."]}}